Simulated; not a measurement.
{"series": "Exchange of H in SiH2Z2 with H2O, in the gas", "what_changes": "the ligand Z, which stays", "about": "These values are gathered from the members' own records, and the series may have further members that aren't given here. A pair of members is compared in the methods that have both. The methods disagree on it if two put it in opposite orders, each by more than any stated margin, and it's otherwise too close to tell if one is within that margin. Signs are counted likewise. A percentage is null where the mean size is within the margin. Agreement between methods doesn't show that they're right.", "quantities": [{"quantity": "the reaction's enthalpy at 298 K, in kJ/mol", "methods_and_checks": ["Single points, in Gaussian bases, on PBE0-D3(BJ) structures, with shared vibrational and spin–orbit terms. CCSD(T) is in a triple-zeta basis, with MP2's correction to quadruple zeta. A member may never have been made. The check that follows covers only the members that are marked as within it. On 30 measured exchange enthalpies (nearly all the mean, per ligand, of replacing all of a centre's halides, methyls or hydrides with HF or water), ωB97M-V is off by a mean of 5 kJ/mol (11%), and passes the marks that were set beforehand."], "members": [{"member": "SiH2Me2 (Z = Me)", "note": "It's within the check.", "ωB97M-V": -86.9, "PBE0-D3(BJ)": -78.7, "r²SCAN-D4": -91.0, "ωB97M(2)": -85.8, "CCSD(T)": -87.2}, {"member": "SiH2(SiH3)2 (Z = SiH3, silyl)", "note": "It's within the check.", "ωB97M-V": -55.8, "PBE0-D3(BJ)": -48.4, "r²SCAN-D4": -59.3, "ωB97M(2)": -54.8, "CCSD(T)": -55.8}, {"member": "SiH2Cl2 (Z = Cl)", "note": "It's within the check.", "ωB97M-V": -99.7, "PBE0-D3(BJ)": -92.0, "r²SCAN-D4": -105.2, "ωB97M(2)": -98.7, "CCSD(T)": -99.7}, {"member": "SiH2Br2 (Z = Br)", "note": "It's within the check.", "ωB97M-V": -95.5, "PBE0-D3(BJ)": -87.6, "r²SCAN-D4": -101.0, "ωB97M(2)": -94.7, "CCSD(T)": -95.7}, {"member": "SiH2I2 (Z = I)", "note": "It's within the check.", "ωB97M-V": -89.0, "PBE0-D3(BJ)": -81.4, "r²SCAN-D4": -94.8, "ωB97M(2)": -88.4, "CCSD(T)": -88.8}, {"member": "SiH2(NHtBu)2 (Z = NHtBu, tert-butylamido)", "note": "It's within the check.", "ωB97M-V": -101.3, "PBE0-D3(BJ)": -93.1, "r²SCAN-D4": -106.4, "ωB97M(2)": -100.6, "CCSD(T)": -102.6}, {"member": "SiH2(NMe2)2 (Z = NMe2, dimethylamido)", "note": "It's within the check.", "ωB97M-V": -103.8, "PBE0-D3(BJ)": -95.1, "r²SCAN-D4": -108.3, "ωB97M(2)": -102.7, "CCSD(T)": -104.7}, {"member": "SiH2(NEt2)2 (Z = NEt2, diethylamido)", "note": "It's within the check.", "ωB97M-V": -102.9, "PBE0-D3(BJ)": -94.2, "r²SCAN-D4": -107.6, "ωB97M(2)": -101.5, "CCSD(T)": -103.6}], "agreement": {"margin": 4.0, "all methods": {"on_each_member's_sign": {"agree": 8, "disagree": 0}, "on_each_pair's_order": {"agree": 20, "disagree": 0, "too_close_to_tell": 8}}, "PBE0-D3(BJ) against ωB97M-V": {"on_each_member's_sign": {"agree": 8, "disagree": 0}, "on_each_pair's_order": {"agree": 21, "disagree": 0, "too_close_to_tell": 7}, "mean_difference": 8.05, "mean_absolute_difference_as_percent_of_the_mean_size": 8.8, "mean_absolute_difference_in_changes_between_members_as_percent_of_their_mean_size": 3.6}, "r²SCAN-D4 against ωB97M-V": {"on_each_member's_sign": {"agree": 8, "disagree": 0}, "on_each_pair's_order": {"agree": 21, "disagree": 0, "too_close_to_tell": 7}, "mean_difference": -4.84, "mean_absolute_difference_as_percent_of_the_mean_size": 5.3, "mean_absolute_difference_in_changes_between_members_as_percent_of_their_mean_size": 5.8}, "ωB97M(2) against ωB97M-V": {"on_each_member's_sign": {"agree": 8, "disagree": 0}, "on_each_pair's_order": {"agree": 20, "disagree": 0, "too_close_to_tell": 8}, "mean_difference": 0.963, "mean_absolute_difference_as_percent_of_the_mean_size": 1.0, "mean_absolute_difference_in_changes_between_members_as_percent_of_their_mean_size": 1.9}, "CCSD(T) against ωB97M-V": {"on_each_member's_sign": {"agree": 8, "disagree": 0}, "on_each_pair's_order": {"agree": 21, "disagree": 0, "too_close_to_tell": 7}, "mean_difference": -0.4, "mean_absolute_difference_as_percent_of_the_mean_size": 0.5, "mean_absolute_difference_in_changes_between_members_as_percent_of_their_mean_size": 3.8}}}, {"quantity": "the saddle point's enthalpy over the separate reactants at 298 K, in kJ/mol", "methods_and_checks": ["Single points, in Gaussian bases, on PBE0-D3(BJ) structures, with shared vibrational and spin–orbit terms. CCSD(T) is in a triple-zeta basis, with MP2's correction to quadruple zeta. A member may never have been made. The check that follows covers only the members that are marked as within it. A check on 9 measured activation energies (of β-hydride elimination from alkyls of B, Al and Ga, and of the decay of SiH4, Si2H6 and GeH4) missed its marks, as only 5 gave a saddle in PBE0. With ωB97M-V added for such saddles, 9 of the same cases give one, and ωB97M-V is off by a mean of 10 kJ/mol (6.3%), and most on Si2H6, whose saddle lies under its products. Its changes between like molecules are 83% off, and too few are clear for a verdict. Any complex of the two reactants isn't calculated here. Where a Lewis acid meets a base such as NH3 or H2O, the barrier from their complex can be higher by 100 kJ/mol or more."], "members": [{"member": "SiH2Me2 (Z = Me)", "ωB97M-V": 146.3, "PBE0-D3(BJ)": 138.4, "r²SCAN-D4": 132.8, "ωB97M(2)": 153.7, "CCSD(T)": 156.8}, {"member": "SiH2(SiH3)2 (Z = SiH3, silyl)", "ωB97M-V": 147.0, "PBE0-D3(BJ)": 137.8, "r²SCAN-D4": 132.7, "ωB97M(2)": 154.8, "CCSD(T)": 158.5}, {"member": "SiH2Cl2 (Z = Cl)", "ωB97M-V": 132.4, "PBE0-D3(BJ)": 123.8, "r²SCAN-D4": 117.6, "ωB97M(2)": 140.0, "CCSD(T)": 143.8}, {"member": "SiH2Br2 (Z = Br)", "ωB97M-V": 133.2, "PBE0-D3(BJ)": 124.3, "r²SCAN-D4": 118.2, "ωB97M(2)": 140.2, "CCSD(T)": 143.2}, {"member": "SiH2I2 (Z = I)", "ωB97M-V": 134.5, "PBE0-D3(BJ)": 125.0, "r²SCAN-D4": 119.1, "ωB97M(2)": 141.1, "CCSD(T)": 143.8}, {"member": "SiH2(NHtBu)2 (Z = NHtBu, tert-butylamido)", "ωB97M-V": 119.2, "PBE0-D3(BJ)": 111.3, "r²SCAN-D4": 105.7, "ωB97M(2)": 124.2, "CCSD(T)": 126.4}, {"member": "SiH2(NMe2)2 (Z = NMe2, dimethylamido)", "ωB97M-V": 117.8, "PBE0-D3(BJ)": 108.2, "r²SCAN-D4": 103.1, "ωB97M(2)": 121.8, "CCSD(T)": 124.2}, {"member": "SiH2(NEt2)2 (Z = NEt2, diethylamido)", "ωB97M-V": 115.9, "PBE0-D3(BJ)": 107.7, "r²SCAN-D4": 101.7, "ωB97M(2)": 120.1, "CCSD(T)": 122.5}], "agreement": {"margin": 4.0, "all methods": {"on_each_member's_sign": {"agree": 8, "disagree": 0}, "on_each_pair's_order": {"agree": 21, "disagree": 0, "too_close_to_tell": 7}}, "PBE0-D3(BJ) against ωB97M-V": {"on_each_member's_sign": {"agree": 8, "disagree": 0}, "on_each_pair's_order": {"agree": 21, "disagree": 0, "too_close_to_tell": 7}, "mean_difference": -8.72, "mean_absolute_difference_as_percent_of_the_mean_size": 6.7, "mean_absolute_difference_in_changes_between_members_as_percent_of_their_mean_size": 5.7}, "r²SCAN-D4 against ωB97M-V": {"on_each_member's_sign": {"agree": 8, "disagree": 0}, "on_each_pair's_order": {"agree": 21, "disagree": 0, "too_close_to_tell": 7}, "mean_difference": -14.4, "mean_absolute_difference_as_percent_of_the_mean_size": 11.0, "mean_absolute_difference_in_changes_between_members_as_percent_of_their_mean_size": 5.7}, "ωB97M(2) against ωB97M-V": {"on_each_member's_sign": {"agree": 8, "disagree": 0}, "on_each_pair's_order": {"agree": 21, "disagree": 0, "too_close_to_tell": 7}, "mean_difference": 6.2, "mean_absolute_difference_as_percent_of_the_mean_size": 4.7, "mean_absolute_difference_in_changes_between_members_as_percent_of_their_mean_size": 12.6}, "CCSD(T) against ωB97M-V": {"on_each_member's_sign": {"agree": 8, "disagree": 0}, "on_each_pair's_order": {"agree": 21, "disagree": 0, "too_close_to_tell": 7}, "mean_difference": 9.11, "mean_absolute_difference_as_percent_of_the_mean_size": 7.0, "mean_absolute_difference_in_changes_between_members_as_percent_of_their_mean_size": 17.3}}}]}